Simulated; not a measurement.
{"series": "Ir(C2H4)F5* → IrF5* + C2H4*, on the clean faces of conductors", "what_changes": "the face", "about": "These values are gathered from the members' own records, and the series may have further members that aren't given here. A pair of members is compared in the methods that have both. The methods disagree on it if two put it in opposite orders, each by more than any stated margin, and it's otherwise too close to tell if one is within that margin. Signs are counted likewise. A percentage is null where the mean size is within the margin. Agreement between methods doesn't show that they're right.", "quantities": [{"quantity": "the reaction's energy, in eV", "methods_and_checks": ["Plane-wave PAW DFT. rev-vdW-DF2 made the structures and vibrations, from starts that learned potentials proposed, and r²SCAN+rVV10, optB88-vdW and RPBE are single points on those structures. optB88-vdW is close kin to rev-vdW-DF2, so their agreement shows little, and RPBE has no dispersion, so it binds large fragments too weakly. A star marks what is adsorbed. Each fragment is alone in its cell on a clean face, where a film that grows is crowded and rough. Energies are electronic, with no zero-point energy unless they say so. Against 9 binding energies of H, O and small molecules on Ru, Rh and Ir, derived from measurements, the mean absolute error was 0.33 eV (29% of the mean size) in rev-vdW-DF2, 0.49 (43%) in r²SCAN+rVV10, 0.33 (29%) in optB88-vdW and 0.29 (25%) in RPBE. In rev-vdW-DF2, all of them were too strong. RPBE's error is mostly that of NH₃ and two alkanes, which it binds too weakly or not at all. In rev-vdW-DF2, 7 differences between them of over 0.2 eV (0.61 on average) were 25% off, and 100% had the right sign. So rev-vdW-DF2 missed our pass mark (0.2 eV and 25%, with differences under 50% off and 85% right in sign). Trends between faces are barely tested. No measured case had a halogen, a precursor or a large ligand, or was on Mo or a compound. In all 26 whole reactions that were checked against tabulated enthalpies (of metal halides, carbonyls and RuO₄), all four methods put the way from the gaseous precursor to the film too far uphill, by a mean 1.6 to 1.9 eV a molecule (47% to 57% of the mean size). Their spread doesn't show this error, and how it's shared among the steps is unknown."], "members": [{"member": "Ir(111)", "rev-vdW-DF2": -0.27, "r²SCAN+rVV10": -0.35, "optB88-vdW": -0.14, "RPBE": 0.31}, {"member": "IrAl(110)", "rev-vdW-DF2": -1.17, "r²SCAN+rVV10": -1.18, "optB88-vdW": -1.1, "RPBE": -0.96}], "agreement": {"margin": 0.05, "all methods but RPBE": {"on_each_member's_sign": {"agree": 2, "disagree": 0}, "on_each_pair's_order": {"agree": 1, "disagree": 0}}, "all methods": {"on_each_member's_sign": {"agree": 1, "disagree": 1}, "on_each_pair's_order": {"agree": 1, "disagree": 0}}, "r²SCAN+rVV10 against rev-vdW-DF2": {"on_each_member's_sign": {"agree": 2, "disagree": 0}, "on_each_pair's_order": {"agree": 1, "disagree": 0}, "mean_difference": -0.045, "mean_absolute_difference_as_percent_of_the_mean_size": 6.2, "mean_absolute_difference_in_changes_between_members_as_percent_of_their_mean_size": 7.8}, "optB88-vdW against rev-vdW-DF2": {"on_each_member's_sign": {"agree": 2, "disagree": 0}, "on_each_pair's_order": {"agree": 1, "disagree": 0}, "mean_difference": 0.1, "mean_absolute_difference_as_percent_of_the_mean_size": 13.9, "mean_absolute_difference_in_changes_between_members_as_percent_of_their_mean_size": 6.7}, "RPBE against rev-vdW-DF2": {"on_each_member's_sign": {"agree": 1, "disagree": 1}, "on_each_pair's_order": {"agree": 1, "disagree": 0}, "mean_difference": 0.395, "mean_absolute_difference_as_percent_of_the_mean_size": 54.9, "mean_absolute_difference_in_changes_between_members_as_percent_of_their_mean_size": 41.1}}}, {"quantity": "the barrier, as the rise from the reactants to the highest of them, the top and the products, in eV", "methods_and_checks": ["Plane-wave PAW DFT. rev-vdW-DF2 made the structures and vibrations, from starts that learned potentials proposed, and r²SCAN+rVV10, optB88-vdW and RPBE are single points on those structures. optB88-vdW is close kin to rev-vdW-DF2, so their agreement shows little, and RPBE has no dispersion, so it binds large fragments too weakly. A star marks what is adsorbed. Each fragment is alone in its cell on a clean face, where a film that grows is crowded and rough. Energies are electronic, with no zero-point energy unless they say so. Against 15 barriers of small molecules on Ru, Rh, Ir and NiAl, derived from measurements (three are those of functionals that match molecular beams, one of them RPBE), the mean absolute error was 0.41 eV (46% of the mean size) in rev-vdW-DF2, 0.50 (55%) in r²SCAN+rVV10, 0.35 (39%) in optB88-vdW and 0.16 (18%) in RPBE. On average rev-vdW-DF2 put the 7 from the gas 0.56 eV (77%) too low, the 5 splittings on the surface 0.29 eV (31%) too low and the 3 recombinations 0.28 eV (22%) too high. In rev-vdW-DF2, 29 differences between them of over 0.2 eV (0.87 on average) were 58% off, and 86% had the right sign. So rev-vdW-DF2 missed our pass mark (0.2 eV and 25%, with differences under 50% off and 85% right in sign). RPBE met it. Trends between faces are barely tested. No measured case had a halogen, a precursor or a large ligand, or was on Mo or a silicide. In all 26 whole reactions that were checked against tabulated enthalpies (of metal halides, carbonyls and RuO₄), all four methods put the way from the gaseous precursor to the film too far uphill, by a mean 1.6 to 1.9 eV a molecule (47% to 57% of the mean size). Their spread doesn't show this error, and how it's shared among the steps is unknown."], "members": [{"member": "Ir(111)", "note": "On the lowest proposed path DFT couldn't converge this step's saddle, so the barrier is only an estimate, which may be too high or too low.", "rev-vdW-DF2": 2.04, "r²SCAN+rVV10": 2.02, "optB88-vdW": 1.95, "RPBE": 1.88}, {"member": "IrAl(110)", "note": "On the lowest proposed path DFT couldn't converge this step's saddle, so the barrier is only an estimate, which may be too high or too low.", "rev-vdW-DF2": 0.4, "r²SCAN+rVV10": 0.44, "optB88-vdW": 0.3, "RPBE": 0.37}], "agreement": {"margin": 0.05, "all methods but RPBE": {"on_each_member's_sign": {"agree": 2, "disagree": 0}, "on_each_pair's_order": {"agree": 1, "disagree": 0}}, "all methods": {"on_each_member's_sign": {"agree": 2, "disagree": 0}, "on_each_pair's_order": {"agree": 1, "disagree": 0}}, "r²SCAN+rVV10 against rev-vdW-DF2": {"on_each_member's_sign": {"agree": 2, "disagree": 0}, "on_each_pair's_order": {"agree": 1, "disagree": 0}, "mean_difference": 0.01, "mean_absolute_difference_as_percent_of_the_mean_size": 2.5, "mean_absolute_difference_in_changes_between_members_as_percent_of_their_mean_size": 3.7}, "optB88-vdW against rev-vdW-DF2": {"on_each_member's_sign": {"agree": 2, "disagree": 0}, "on_each_pair's_order": {"agree": 1, "disagree": 0}, "mean_difference": -0.095, "mean_absolute_difference_as_percent_of_the_mean_size": 7.8, "mean_absolute_difference_in_changes_between_members_as_percent_of_their_mean_size": 0.6}, "RPBE against rev-vdW-DF2": {"on_each_member's_sign": {"agree": 2, "disagree": 0}, "on_each_pair's_order": {"agree": 1, "disagree": 0}, "mean_difference": -0.095, "mean_absolute_difference_as_percent_of_the_mean_size": 7.8, "mean_absolute_difference_in_changes_between_members_as_percent_of_their_mean_size": 7.9}}}]}